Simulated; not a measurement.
{"formula": "FeTi3S6", "space_group": "P-31c", "property": "effective masses", "method": {"name": "HSE06 without spin–orbit coupling or phonons, as the bare bands' conductivity masses, averaged over each edge's carriers at 300 K", "program": "dft"}, "notes": ["HSE06 can open a false gap in a magnetic chalcogenide, pnictide or intermetallic compound of V, Cr, Fe, Co or Ni that is really a metal, or make a real gap far too wide: in one of our tests three times the measured one.", "Coordinates of k are in the reciprocal axes of the conventional cell.", "The remaining notes are on the crystal's structure and ground state.", "A real form can lie above another if it is made at high pressure or temperature. DFT can also misrank two forms, as r²SCAN puts rutile above anatase, and hcp Co above bcc.", "r²SCAN can give a metal moments that are too large, or that the real one lacks, and can choose the wrong order."], "caution": "Some of these results are doubtful; see the notes after them.", "structure": {"cell": {"a": 6.029, "c": 11.458}, "sites": [["Fe", "2b", 0, 0, 0], ["Ti", "2c", "1/3", "2/3", 0.25], ["Ti", "4f", "1/3", "2/3", 0.4986], ["S", "12i", 0.0051, 0.3383, 0.1235]], "relaxed_in": "r²SCAN", "starting_structure": "a calculated one from the Materials Project"}, "values": {"electron_mass_mₑ": 1.1, "electron_mass_in_the_lightest_direction_mₑ": 0.7, "electron_mass_in_the_heaviest_direction_mₑ": 1.7, "electron_density_of_states_mass_mₑ": 2.1, "effective_density_of_conduction_states_at_300_K_per_cm3": 7.7e+19, "hole_mass_mₑ": 1.0, "hole_mass_in_the_lightest_direction_mₑ": 0.9, "hole_mass_in_the_heaviest_direction_mₑ": 1.1, "hole_density_of_states_mass_mₑ": 1.6, "effective_density_of_valence_states_at_300_K_per_cm3": 5.1e+19}, "ground_state": {"method": "r²SCAN", "program": "dft", "energy_above_hull_meV_per_atom": 52, "magnetic_order": "antiferromagnetic"}, "notes_on_the_results": {"notes": ["Electrons at 300 K, from the DFT code's levels in HSE06, without spin–orbit coupling, which isn't set up here for magnets. The sums are on a k-mesh of 3,840 points, which is filled where there are carriers. HSE06's levels were found at 1,929 distinct points, and give a gap of 0.81 eV. Of the electrons, 86% lie in one valley at L and 14% in one valley at L, 0.04 eV further from the gap. The valley that holds the edge is spread out in k, with states within 26 meV of the edge up to 0.23 Å⁻¹ from it.", "Over all their valleys, the conductivity mass is 1.70 mₑ in the ab plane and 0.70 along c, with a harmonic mean of 1.15. The density-of-states mass is 2.11 mₑ, and so the complexity factor is 2.5, which is that mass over the conductivity mass's harmonic mean in all three directions, both unrounded, to the power 3/2. Among the calculated states within 0.1 eV of the edge and the valleys within 0.2 eV, the next band of its spin lies at least 0.02 eV higher at the same wavevector.", "HSE06 can misplace one valley against another by 0.1 eV. The assured values, the least that are left with any one moved that far, though none beyond 0.2 eV is moved towards the edge, are 1.91 mₑ for the density-of-states mass and 1.9 for the complexity factor. With such a move either way, of the farther valleys too, or with none, the conductivity mass is estimated at 0.68 to 0.70 mₑ in whichever direction is then lightest, and 1.62 to 2.26 in the heaviest.", "The two spins' bands are images of each other, and valleys are counted in one spin. The masses are averaged over any magnetic domains, with the moments held in their order, which a real crystal may have lost at 300 K.", "These values aren't quite converged: between two k-meshes the masses differ by up to 14%, and the complexity factors by up to 2%.", "Holes at 300 K, from the DFT code's levels in HSE06, without spin–orbit coupling, which isn't set up here for magnets. The sums are on a k-mesh of 1,920 points, which is filled where there are carriers. HSE06's levels were found at 619 distinct points, and give a gap of 0.81 eV. The holes lie in two valleys near k = (0.26, 0.03, 0.31).", "Over all their valleys, the conductivity mass is 1.09 mₑ in the ab plane and 0.90 along c, with a harmonic mean of 1.02. The density-of-states mass is 1.60 mₑ, and so the complexity factor is 2.0, which is that mass over the conductivity mass's harmonic mean in all three directions, both unrounded, to the power 3/2. Among the calculated states within 0.1 eV of the edge, the next band of its spin lies at least 0.22 eV lower at the same wavevector.", "The remaining notes are on the crystal's structure and ground state.", "The crystal lies 52 meV per atom above another structure of this formula, one from the Materials Project in space group R-3.", "A distortion to a lower symmetry strains the crystal by up to 0.7% and shifts atoms by up to 0.07 Å, which is averaged out in the structure that is given.", "The ground state's bands, in r²SCAN, touch or overlap only slightly, and that functional can close a real gap."], "on_the_method": {"known_error": "We have no test on magnets or on so narrow a gap, and in our tests on 15 crystals without moments and with gaps over 1 eV, HSE06's electron masses were typically 10% from the measured ones, while holes' are less sure."}}, "run_times": {"this_property": ["HSE06 single point with band energies, 329 runs (20 atoms, 48 k-points, spin-polarised): from 2.2 min to 4.7 min (both of those: bands at 8 k-points) on 16 vCPUs, summing to 19 h.", "PBEsol+U single point, 2 runs (20 atoms, 12 k-points, spin-polarised): 17 to 27 s each on 4 vCPUs (AMD EPYC).", "PBEsol+U search for the lowest filling of the orbitals (20 atoms, 12 k-points, spin-polarised, light settings): 2.1 min on 4 vCPUs (AMD EPYC).", "HSE06 single point with band energies (20 atoms, 48 k-points, bands at 3 k-points, spin-polarised): 20 min on 32 vCPUs (AMD EPYC).", "Together these used 315 vCPU-hours."]}}